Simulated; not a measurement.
{"film": "amorphous In–Sn oxide (In:Sn = 5:1)", "defect": "one added H", "series": "Added H atoms in amorphous In–Sn oxide (In:Sn = 5:1), from site to site", "method": "Plane-wave PAW DFT in our DFT code, at the one k-point (¼, ¼, ¼) and at the film's own fixed lattice. r²SCAN found the structures, with the middle of a smooth cutoff at 330 eV in the searches and then at 540 eV. HSE06, DD-PBE0 and HISS are single points at those structures, at 510 eV. DD-PBE0 has 1/ε∞ = 0.242 of exact exchange, by the film's calculated ε∞, and HISS is a double range-separated hybrid. An even number of electrons was relaxed without spin, and then tested for a lower magnetic state in r²SCAN, but in the hybrids only at saddles with a narrow gap. \"HSE06, relaxed\" is no single point, but has each structure converged again in HSE06. At each charge DFT relaxed starting structures about the site, and for a full shell that stayed there a learned potential proposed more. The lowest form at the site was taken, which needn't be the lowest in the cell. Where hops were searched, it then settled, step by step, into any lower minimum that it reaches with its electrons kept, either over less than 0.2 eV or, if that minimum is no hop away, by a way no higher than its lowest hop. Values are for the settled form unless they say otherwise. H was searched throughout one sphere, of radius 3.5 Å about an O, so its forms lie at different places. At +1 it's a hydroxyl. At −1 it was searched as H⁻ on metal, and separately as a hydroxyl beside two electrons that metals trap within 4.2 Å of the H, and a level takes the lower of those in each method unless it says otherwise. That second search mostly began by drawing two metals together as the O between them made way, or by making room for a lone pair on any Sn, Sb or Ge. It had no learned potential, hops or settling, so how fast its form arises is unknown, and charge 0 wasn't started from it. A formation energy has the Fermi level at the conduction edge, counts O from ½O₂ and H from ½H₂ at rest, and has Kumagai and Oba's correction for a charge's images. A level (q/q′) is the Fermi level at which those charges tie. Levels are counted from the same method's conduction edge in the perfect cell, with its atoms at rest, so a negative one is in the gap and a positive one in the band. That edge is at Γ, from a 2×2×2 mesh. Electrons that spread over more than a quarter of the atoms are the band's, and give no value. Atoms' shares and charges, lengths and harmonic wavenumbers are r²SCAN's. A free energy adds the ideal gas and three modes for each atom that comes or goes, and no other change in the film's vibrations or edges. To see whether the glass itself had relaxed, each full shell's form was undone, with any missing O put back in the best of up to 25 holes. A form one hop away wasn't, and may include such a gain. It's the end of one of the lowest few hops, and others may end lower. A metal counts as bonded to O and to H within 2.65 and 2.45 Å for In and 2.6 and 2.35 Å for Sn. A bond to O is broken or made if it passes that by 0.15 Å on both sides. Coordinates are in Å from the O, the vacant site, the H or the middle of two H.", "film's_making": "The film is modelled by 6 cubic and periodic cells of 155 atoms, with no surface and no hydrogen of their own. They're fully oxidised (In at +3, Sn at +4), so no cation dopes them, and they have no carriers. A learned potential cooled each from a melt, at 30 K/ps from 1,900 to 700 K, at no pressure. Its cations began mixed at random, and cells so small can't show whether they would separate. 3 more of this film's cells were dropped for beginning to crystallise. r²SCAN relaxed the cells to zero pressure, though a cube keeps a shear stress, mostly of 1 to 2 GPa, and aged them: it put a vacancy (neutral, and +2) or a proton at each O, or a hydride beside each metal atom, relaxed, undid that and relaxed again, and kept forms that were over 0.04 eV lower with no O–O or metal–metal bond. A wider search can still find lower ones. A sputtered or ALD film isn't made so, and its structure may differ.", "known_errors": "A random sample of defects was repeated, across some tens of amorphous oxides of In or Sn with various other cations. At the same structures, 34 r²SCAN levels differed in VASP by 0.03 eV, and 70 formation energies by 0.05 (root mean squares; 2 and 4% of the gap). From each method's conduction edge, 136 levels lay on average 0.53 eV higher in r²SCAN than in the RPA with G₀W₀'s edge, and 0.38 higher in HSE06 (20 and 14% of G₀W₀'s gap). DD-PBE0's and HISS's differed from the RPA's by 2 and 4% of it (root mean squares), though their gaps are 19 and 23% wider. None of those was a one-electron level, or that of a hydroxyl's own search. At 16 sites in ten oxides with other cations than In, Ga and Zn, about 50% more starts were added to r²SCAN's search for a hydroxyl at −1. Fourteen kept their energy within 0.05 eV. One came out 0.09 eV higher, and one 0.74 lower, which lowers its level by about a third of r²SCAN's gap. The following tests are of the same methods in amorphous In–Ga–Zn oxides. At 34 sites r²SCAN's search was repeated with twice the effort and another seed. Of their 60 forms, 49 kept their energy within 0.05 eV. Seven came out lower, by up to 0.4 eV (about 30% of r²SCAN's gap), and four higher, by up to 0.75. Forms in five compositions were relaxed again in cells eight times as large, in r²SCAN at the lower cutoff and with no new search. Some bare vacancies then gave their electrons to the band, and fell by 0.4 to 1.5 eV (30% of r²SCAN's gap or more), so the small cell can hold forms that a film wouldn't. They were all three neutral ones whose filled level lay within 0.3 eV of the conduction edge, three of 13 from there to 0.7, and seven of nine at +1 within 0.6, but none of 13 deeper forms. With electrons kept at the defect, 39 levels moved by 0.05 eV (root mean square; 4% of that gap), and 81 formation energies by 0.06, but 20 others, in which more than five atoms move over 0.5 Å, by 0.18 (15%). Those tests were made before the hydroxyl was searched at −1. With about twice the starts its energy stayed within 0.05 eV at 17 of 24 sites, fell at six, by up to 0.3 eV (about 25% of r²SCAN's gap), and rose at one, by 0.4. A site then also starts from the whole cell's other minima, which lowered about one in eight, by a median of 0.3 eV and up to 1.2. Others may be missed by as much. In cells eight times as large, 20 forms with two electrons trapped beside one H were relaxed again too. Five of the nine whose filled level lay over r²SCAN's conduction edge or within 0.3 eV of it gave them to the band, but none of 11 deeper ones. With their electrons kept, their levels moved by 0.05 eV (root mean square; 3% of r²SCAN's gap). With the hydroxyl, 13 r²SCAN levels differed in VASP by 0.02 eV (2% of the gap), and 11 lay on average 0.57 eV over the RPA's, HSE06's 0.36 over, DD-PBE0's 0.04 under and HISS's 0.06 over (19, 12, 1 and 2% of G₀W₀'s gap). The correction for images puts its whole charge at the H, which by a model of two point charges lowers its level by about 0.02 eV.", "lab_check": "Nothing that this method gives for defects in this film has been checked against measurements. Against six measured amorphous oxides with Sn or Mg, HSE06's gaps were on average 31% too narrow, and HISS's and DD-PBE0's 12 and 15% off (root mean squares). What follows is of the same method in oxides of In, Ga and Zn alone. We found no measured thermodynamic level or formation energy of this defect in an amorphous film, so those and their trends with composition are unchecked. r²SCAN and HSE06 make H a shallow donor in crystalline ZnO, In₂O₃ and β-Ga₂O₃, as H or muonium is observed to be, while DD-PBE0 and HISS put its (+1/−1) level 0.3 eV under β-Ga₂O₃'s conduction edge. In dense amorphous InGaZnO₄ each method makes the lowest H⁺ stabler than the lowest H⁻ up to the conduction edge, in all eight cells, and in HSE06 no neutral atom was stable at any of 58 sites, as measured carriers and muons imply. A hydroxyl beside two trapped electrons, which was searched after that check, is stabler than the cell's lowest H⁺ at the edge in one of them in DD-PBE0 and HISS, and in none in r²SCAN or HSE06. With no bar set, H⁻'s filled level there (at the 50 or so sites where it stood out from the valence band) was on average 27% shallower in HSE06 than a measured state that grows with H but may be OH's, and 3 to 6% deeper in HISS and DD-PBE0. Five of hydrogen's harmonic wavenumbers in crystalline ZnO and In₂O₃ were 5.3% from measured ones in r²SCAN (root mean square, with the stretches' anharmonicity taken out), which just misses our bar of 5%. HSE06's gap of amorphous InGaZnO₄ is 21% under measured ones, and DD-PBE0's and HISS's are 8 to 9% over.", "cell": {"atoms": "In50 Sn10 O95", "side_Å": 12.69, "film's_density_g/cm³": 6.92}, "site": "cell 6, site 113, an O that was chosen at random, apart from its cell's others", "cell's_gap_eV": {"r²SCAN": 1.0, "HSE06": 1.96, "DD-PBE0": 2.58, "HISS": 2.93, "HSE06, relaxed": 2.05}, "calculated_static_permittivity_in_the_correction": 17.0, "charges": [{"charge": "+1", "starting_structures": "53, of which 15 went to another place or bonding", "hydrogen_is": "a hydroxyl", "hydrogen": [{"nearest_O_Å": 1.004, "next_O_Å": 1.59, "between_those_O_Å": 2.58, "nearest_O's_metals": "In at 2.08 Å (6 O), In at 2.15 Å (6 O)", "Bader_charge_e": 0.61}], "from_the_chosen_site_Å": 3.05, "film's_change": {"furthest_move": "O by 0.51 Å", "move_over_0.5_Å": "1 O"}, "atoms_within_3.5_Å_xyz": "H 0.00 0.00 0.00; O -0.78 -0.63 0.01; O 1.01 1.24 0.04; O 1.71 -1.56 0.04; In -2.21 0.83 -0.39; In -0.16 -2.07 -1.45; O -1.28 1.64 1.45; Sn 2.28 0.09 1.19; In -1.06 -0.03 2.62; O 1.04 -0.01 2.81; O -1.14 2.55 -1.30; O -0.41 -0.65 -3.04; In 0.04 3.10 0.68; In 2.26 1.92 -1.49; In -0.78 1.37 -3.02", "H's_wavenumbers_cm⁻¹": [2937, 1183, 1125], "formation_energy_eV": {"r²SCAN": -1.43, "HSE06": -1.38, "DD-PBE0": -1.1, "HISS": -1.07, "HSE06, relaxed": -1.33}, "of_which_the_images'_correction_in_r²SCAN_eV": 0.09, "to_add_for_a_free_energy_eV": {"for its H, against 0.05 bar of H₂": {"100 °C": 0.44, "250 °C": 0.57}}}, {"charge": "0", "searched_without": "any start from the hydroxyl beside trapped electrons, which with one electron may be a form too, and the lowest", "starting_structures": "2, of which 2 gave electrons to the conduction band", "no_form": "r²SCAN found none here, and the hybrids weren't tried."}, {"charge": "−1", "searched_as": "H⁻ on metal", "starting_structures": "45, of which 6 went to another place or bonding and 16 gave electrons to the conduction band", "hydrogen_is": "H on metal", "hydrogen": [{"nearest_O_Å": 2.531, "its_metals": "In at 1.78 Å (5 O), In at 2.24 Å (6 O)", "Bader_charge_e": -0.42}], "from_the_chosen_site_Å": 3.04, "film's_change": {"furthest_move": "O by 1.54 Å", "move_over_0.5_Å": "1 O", "bonds_broken": "2 In–O", "bonds_made": "2 In–O"}, "atoms_within_3.5_Å_xyz": "H 0.00 0.00 0.00; In 0.98 -1.47 -0.14; In -1.58 0.91 1.30; O -0.91 2.36 0.02; O -2.68 -0.35 -0.03; O -0.61 0.70 -2.62; O 2.03 -1.11 1.68; O -1.26 -0.88 2.42; O -0.53 -2.85 0.52; O 2.43 -0.70 -1.69; O -0.43 -2.05 -2.20; O 0.53 1.27 2.78; In -2.19 -0.73 -2.08; In -2.47 -2.16 0.99; In 0.74 -0.78 3.28; In -0.62 2.69 -2.07", "H's_wavenumbers_cm⁻¹": [1622, 661, 608], "highest_filled_Kohn–Sham_level_with_over_8%_on_H,_where_near_or_over_the_valence_edge_eV": {"r²SCAN": -0.84, "HSE06": -1.65, "DD-PBE0": -2.26, "HISS": -2.46, "HSE06, relaxed": -1.7}, "formation_energy_eV": {"r²SCAN": 1.55, "HSE06": 1.36, "DD-PBE0": 1.08, "HISS": 0.85, "HSE06, relaxed": 1.31}, "of_which_the_images'_correction_in_r²SCAN_eV": 0.08, "to_add_for_a_free_energy_eV": {"for its H, against 0.05 bar of H₂": {"100 °C": 0.29, "250 °C": 0.41}}}, {"charge": "−1", "searched_as": "a hydroxyl beside two trapped electrons", "starting_structures": "86, of which 60 gave electrons to the conduction band, 7 went to another place or bonding and 6 trapped their charge elsewhere in the film", "hydrogen_is": "a hydroxyl", "hydrogen": [{"nearest_O_Å": 1.084, "next_O_Å": 1.31, "between_those_O_Å": 2.39, "nearest_O's_metals": "In at 2.06 Å (6 O), In at 2.14 Å (6 O), In at 2.16 Å (6 O)", "Bader_charge_e": 0.64}], "trapped_electrons": {"of_the_highest_filled_level": "Sn with 4 O has 19% (and gains 0.73 e), In with 4 O has 11% (and gains 0.37 e)", "closest_of_those_metals": "Sn–In at 2.76 Å, against 3.13 in the perfect film"}, "from_the_chosen_site_Å": 2.56, "film's_change": {"furthest_move": "O by 2.84 Å", "move_over_0.5_Å": "8 O", "bonds_broken": "10 In–O and 2 Sn–O", "bonds_made": "9 In–O and 2 Sn–O"}, "atoms_within_3.5_Å_xyz": "H 0.00 0.00 0.00; O -0.72 -0.57 -0.57; O 0.82 0.84 0.58; In -2.50 -0.13 0.38; O 1.33 -2.09 0.57; Sn 1.96 -0.45 1.68; In -1.07 0.56 -2.37; O -1.56 1.01 1.94; O -1.37 2.22 -0.87; In 2.10 1.56 -0.98; In -0.33 2.58 1.15; In -0.56 -2.65 -1.06; O -1.74 -1.95 1.69; O 3.18 -0.10 -0.03; O 0.64 1.73 -2.64; O -0.93 -1.54 -2.94; O 0.79 -0.46 3.34", "H's_wavenumbers_cm⁻¹": [1741, 1301, 1200], "trapped_electrons'_Kohn–Sham_level_eV": {"r²SCAN": -0.22, "HSE06": -0.76, "DD-PBE0": -1.35, "HISS": -1.31, "HSE06, relaxed": -0.85}, "formation_energy_eV": {"r²SCAN": 1.3, "HSE06": 1.26, "DD-PBE0": 0.97, "HISS": 1.14, "HSE06, relaxed": 1.22}, "of_which_the_images'_correction_in_r²SCAN_eV": 0.09, "relaxed_at_+1,_in_r²SCAN_at_the_lower_cutoff": {"over_the_form_given_at_+1_eV": 1.76, "film's_furthest_atom_from_its_first_place_Å": 3.48}}], "level_(+1/−1)_from_the_conduction_edge_eV": {"r²SCAN": 1.36, "HSE06": 1.32, "DD-PBE0": 1.04, "HISS": 0.96, "HSE06, relaxed": 1.28}, "that_level_with_each_form_at_−1_eV": {"searched as H⁻ on metal": {"r²SCAN": 1.49, "HSE06": 1.37, "DD-PBE0": 1.09, "HISS": 0.96, "HSE06, relaxed": 1.32}, "searched as a hydroxyl beside two trapped electrons": {"r²SCAN": 1.36, "HSE06": 1.32, "DD-PBE0": 1.04, "HISS": 1.11, "HSE06, relaxed": 1.28}}, "stable_charge_at_the_conduction_edge,_before_any_hop": {"r²SCAN": "+1", "HSE06": "+1", "DD-PBE0": "+1", "HISS": "+1", "HSE06, relaxed": "+1"}, "those_methods_agree_on_it": true, "repeats": [{"method": "Exact exchange with RPA correlation in our DFT code, on r²SCAN's orbitals, with a screening cutoff of 200 eV and at the same k-point and structures. The program warns of so coarse a mesh, but in one InGaZnO₄ cell a 2×2×2 one moved a level and two barriers by under 0.01 eV (about 1% of a barrier). The gap and the edge are G₀W₀'s, on r²SCAN, with a 2×2×2 mesh and a screening cutoff of 100 eV, and the images' correction is r²SCAN's.", "cell's_gap_eV": 2.13, "level_(+1/−1)_with_the_first_form_at_−1,_from_the_conduction_edge_eV": 0.97}], "notes": ["In the first form at −1, the film doesn't go back once the defect is undone, but in r²SCAN stays 0.43 eV over where it began.", "In the second form at −1, in r²SCAN, the highest filled level lies over the conduction edge or within 0.3 eV of it, so in a larger cell the band may take its electrons.", "In the second form at −1, the film doesn't go back once the defect is undone, but in r²SCAN stays 2.46 eV over where it began."], "note_on_the_runs": "A run of rough relaxations has up to four, with the time of all and the steps of the longest.", "run_times": ["rough r²SCAN relaxations of a search, in our DFT code, 55 runs (155 to 156 atoms): 73 to 2,461 s each on 4 vCPUs (AMD EPYC, Intel Xeon).", "relaxations with a learned potential, and not DFT, 2 runs (156 atoms): 7 to 9 s each on one shared H100.", "r²SCAN relaxation and single point, in our DFT code, 6 runs (155 to 156 atoms): 143 to 519 s each on 8 vCPUs (AMD EPYC, Intel Xeon).", "single points in HSE06, DD-PBE0, HISS, with the search for lower states, in our DFT code, 3 runs (156 atoms): 547 to 1,138 s each on 16 vCPUs (AMD EPYC, Intel Xeon).", "HSE06 relaxation and single point, in our DFT code, 3 runs (156 atoms): 402 to 457 s each on 16 vCPUs (AMD EPYC).", "r²SCAN force constants by finite differences, in our DFT code, 3 runs (156 atoms): 142 to 817 s each on 8 vCPUs (AMD EPYC, Intel Xeon).", "the molecule H₂ in each method, in our DFT code (2 atoms): 97 s on 8 vCPUs (AMD EPYC).", "single point with r²SCAN, then GW, in our DFT code (155 atoms): 38 s on one H100.", "single point with r²SCAN, then the RPA, in our DFT code, 2 runs (156 atoms): 82 to 87 s each on one H100.", "single points in HSE06, DD-PBE0, HISS, with the search for lower states, in our DFT code (155 atoms): 38 s on one H100.", "HSE06 relaxation and single point, in our DFT code (155 atoms): 22 s on one H100.", "single points in r²SCAN, HSE06, DD-PBE0, HISS, with the search for lower states, in our DFT code (155 atoms): 3,739 s on 32 vCPUs (Intel Xeon).", "single points in HSE06, with the search for lower states, in our DFT code (155 atoms): 35 s on one H100."]}